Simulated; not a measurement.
{"film": "amorphous In–Ga oxide (In:Ga = 3:1)", "defect": "an oxygen vacancy", "method": "Plane-wave PAW DFT in VASP 6.6.1, with the potentials In_d, Ga_d_GW, Zn, O and H, at 450 eV, in a periodic amorphous cell of about 72 metal atoms, made self-consistent at the one k-point (¼, ¼, ¼). Each run begins with a rough one in PBEsol, which in a charged cell gives a BRMIX warning, as it starts from neutral atoms. Every run is a single point at a structure that r²SCAN relaxed in our DFT code, in a cell that a learned potential had quenched. A defect's structure is a minimum from a search about one site. It needn't be the lowest there, nor its charge the stable one. The cell has one defect for about 100 O, and a uniform background cancels any charge. Its O are matched to the perfect film's by the least movement, which also names any vacant site, and a distance from the defect is from the nearest of that site and its H. The O K edge is the absorption of X-rays by one O's 1s electron, in the dipole approximation, as the mean of three polarisations. The cell is made self-consistent, without spin, with a whole 1s electron or half of one taken from that O and from the cell, in the meta-GGA r²SCAN or LAK. With that density held, the empty levels are found at four special k-points. A line's energy is its level, plus the cost in total energy of the whole hole in the same functional, plus one constant for each method, which puts crystalline ZnO's highest peak at 537.6 eV, the median of seven published spectra, which span 1.1 eV. Lines are Gaussians, 1 eV wide at half height, and there are no vibrations or excitations of a second electron. Everything is for 528 to 548 eV. The edge is where the cross-section first reaches 0.25 Mb, the mean energy is weighted by it, and a peak is a maximum that stands out by 3% of the highest. An initial-state shift is the depth of r²SCAN's 1s level with no hole, less the mean in the perfect cell. For that, the levels of the half of the atoms that lie furthest from the defect are aligned with the perfect cell's. The O is the hydroxyl's, or at a vacancy the one within 4 Å whose level the vacancy changes most, up or down. It's compared with the O at the same site of the perfect film. A film's spectrum would be the mean over all its O. In, Ga and Zn count as bonded to O within 2.65, 2.35 and 2.5 Å, and to H within 2.45, 2.2 and 2.25, and H to O within 1.3.", "film's_making": "The film is modelled by 8 cubic, periodic and stoichiometric cells of 180 atoms, with no surface and no hydrogen of their own. A learned potential cooled each from a melt, at 10 K/ps from 1,900 to 700 K, at no pressure. r²SCAN relaxed the cells to zero pressure, though a cube keeps a shear stress of about 1 GPa, and aged them: it put a vacancy (neutral, and +2) or a proton at each O, or a hydride beside each metal atom, relaxed, undid that and relaxed again, and kept any form that was over 0.04 eV lower with no O–O or metal–metal bond. A wider search can still find lower ones. A sputtered or ALD film isn't made so, and its structure may differ.", "known_errors": "At three sites in r²SCAN with a whole hole, a 3×3×3 mesh in place of the four k-points changed the cross-section by 1% on average, and moved the edge and peaks by at most 0.1 eV, though a faint peak can come or go. No larger cell was tried, and no second code has repeated a spectrum.", "lab_check": "Six measured peaks of crystalline β-Ga₂O₃, In₂O₃ and Mg(OH)₂ were compared with our nearest ones. On the scale that we had fixed beforehand, from the highest peaks of ZnO and MgO, r²SCAN's with a whole hole were 1.0 eV off on average, or 30% of the peaks' spacing, which misses our bar of 15%. That matched different peaks of MgO, so after seeing the spectra we set the scale here on ZnO alone. On it the miss is 0.5 eV (15%) with a whole hole in either functional, which is no fresh test. Half a hole does as well on the oxides, but gives no separate first peak in the hydroxide. The heights weren't checked, and we found no measured spectrum of a film like these or of a defect.", "series": "O K edges: oxygen vacancies in amorphous In–Ga oxide (In:Ga = 3:1)", "cell": {"name": "cell 1, site 102", "atoms_with_no_defect": "In54 Ga18 O108", "side_Å": 13.27, "film's_density_g/cm³": 6.51}, "charge": "0", "metals_about_the_vacant_site_in_the_perfect_film": "In2Ga2", "atoms_within_4_Å_of_the_defect_or_described_below,_by_their_numbers_in_this_cell,_xyz_in_Å": "the vacant site: 0.00 0.00 0.00; Ga 57: 0.61 -0.43 1.61; In 53: -1.77 0.56 0.42; Ga 61: -0.50 -1.36 -1.68; O 118: -0.11 0.22 -2.56; In 32: 0.48 2.02 -1.65; O 81: 1.54 2.20 0.22; O 158: 2.43 -0.50 1.11; O 92: -2.29 -0.91 -1.18; O 123: -0.43 -2.84 -0.58; O 73: -1.33 2.52 -0.71; O 111: -0.06 -2.01 2.29; O 164: 2.07 -1.88 -1.43; Ga 56: 3.05 1.19 0.58; O 169: 0.92 0.61 3.14; O 168: -2.06 1.90 2.01; O 101: -2.90 -1.01 1.62; In 46: -2.94 -2.58 0.12; In 50: -0.97 3.59 1.21", "about_this_form": ["In r²SCAN this form's highest filled level lies over the conduction edge or within 0.3 eV of it, so in a larger cell the band may take its electrons."], "O": "atom 118", "is": "the most changed O within 4 Å", "neighbours_(and_how_many_O_each_metal_has)": "Ga at 1.84 Å (4 O), In at 2.11 Å (5 O), In at 2.21 Å (6 O)", "from_the_defect_Å": 2.57, "in_the_perfect_film": "Ga at 1.89 Å (5 O), In at 2.11 Å (6 O), In at 2.15 Å (6 O)", "moved_from_there_Å": 0.17, "initial-state_shift_in_r²SCAN_eV": 0.21, "of_which_the_change_from_the_perfect_film_eV": 0.37, "absorption_in_the_perfect_film": {"cross-section_in_Mb_at_every_0.5_eV_from_528_eV": {"r²SCAN, whole hole": "0.00 0.00 0.00 0.00 0.01 0.02 0.07 0.20 0.38 0.64 0.92 0.96 0.98 0.87 0.60 0.49 0.51 0.55 0.61 0.72 0.74 0.71 0.72 0.69 0.63 0.59 0.57 0.56 0.51 0.43 0.38 0.36 0.34 0.34 0.31 0.28 0.27 0.30 0.32 0.32 0.34", "r²SCAN, half a hole": "0.00 0.00 0.00 0.01 0.02 0.06 0.13 0.21 0.36 0.62 0.87 1.02 1.07 0.95 0.74 0.62 0.60 0.59 0.70 0.82 0.86 0.86 0.86 0.80 0.73 0.70 0.73 0.75 0.66 0.58 0.52 0.47 0.44 0.41 0.35 0.32 0.34 0.35 0.35 0.35 0.37", "LAK, whole hole": "0.00 0.00 0.00 0.00 0.01 0.02 0.08 0.21 0.39 0.65 0.90 0.92 0.95 0.87 0.60 0.48 0.49 0.54 0.61 0.70 0.70 0.68 0.69 0.65 0.60 0.55 0.52 0.53 0.50 0.44 0.39 0.36 0.34 0.33 0.31 0.27 0.27 0.30 0.32 0.31 0.32"}, "peaks_in_eV_(and_Mb)": {"r²SCAN, whole hole": "534.1 (0.98), 537.8 (0.75)", "r²SCAN, half a hole": "533.9 (1.07), 538.8 (0.87), 541.4 (0.75)", "LAK, whole hole": "534.1 (0.96), 537.7 (0.71)"}, "edge_eV": {"r²SCAN, whole hole": 531.66, "r²SCAN, half a hole": 531.66, "LAK, whole hole": 531.61}, "mean_energy_eV": {"r²SCAN, whole hole": 538.44, "r²SCAN, half a hole": 538.63, "LAK, whole hole": 538.41}}, "absorption_with_the_defect": {"cross-section_in_Mb_at_every_0.5_eV_from_528_eV": {"r²SCAN, whole hole": "0.00 0.00 0.00 0.00 0.00 0.02 0.05 0.16 0.46 0.86 1.18 1.13 0.85 0.57 0.40 0.45 0.60 0.68 0.68 0.71 0.71 0.63 0.56 0.50 0.49 0.50 0.48 0.45 0.47 0.48 0.46 0.46 0.42 0.37 0.36 0.35 0.34 0.34 0.35 0.37 0.39", "r²SCAN, half a hole": "0.00 0.00 0.00 0.00 0.02 0.05 0.09 0.22 0.47 0.83 1.14 1.25 1.08 0.66 0.51 0.59 0.71 0.75 0.78 0.85 0.83 0.75 0.67 0.62 0.62 0.60 0.55 0.55 0.57 0.56 0.58 0.57 0.50 0.46 0.43 0.39 0.38 0.38 0.40 0.42 0.42", "LAK, whole hole": "0.00 0.00 0.00 0.00 0.00 0.02 0.05 0.18 0.50 0.87 1.17 1.09 0.80 0.55 0.39 0.45 0.59 0.67 0.66 0.69 0.69 0.60 0.53 0.48 0.46 0.48 0.45 0.42 0.45 0.47 0.46 0.46 0.42 0.37 0.35 0.34 0.33 0.33 0.34 0.36 0.37"}, "peaks_in_eV_(and_Mb)": {"r²SCAN, whole hole": "533.2 (1.22), 537.8 (0.72), 542.3 (0.49)", "r²SCAN, half a hole": "533.5 (1.25), 537.6 (0.85), 543.2 (0.59)", "LAK, whole hole": "533.1 (1.20), 537.7 (0.70), 542.4 (0.47)"}, "edge_eV": {"r²SCAN, whole hole": 531.69, "r²SCAN, half a hole": 531.59, "LAK, whole hole": 531.64}, "mean_energy_eV": {"r²SCAN, whole hole": 538.5, "r²SCAN, half a hole": 538.59, "LAK, whole hole": 538.46}}, "change_from_the_perfect_film_eV": {"edge": {"r²SCAN, whole hole": 0.03, "r²SCAN, half a hole": -0.08, "LAK, whole hole": 0.03}, "mean energy": {"r²SCAN, whole hole": 0.06, "r²SCAN, half a hole": -0.04, "LAK, whole hole": 0.05}}, "run_times": ["r²SCAN ground state, with core levels and field gradients, in VASP, 2 runs (179 to 180 atoms): 541 to 640 s each on 16 vCPUs (AMD EPYC, Intel Xeon).", "r²SCAN single point with a core hole, and its absorption at that density, in VASP, 2 runs (179 to 180 atoms): 3,095 to 3,321 s each on 16 vCPUs (AMD EPYC).", "r²SCAN single point with half a core hole, and its absorption at that density, in VASP, 2 runs (179 to 180 atoms): 2,364 to 3,185 s each on 16 vCPUs (AMD EPYC, Intel Xeon).", "LAK single point with a core hole, and its absorption at that density, in VASP, 2 runs (179 to 180 atoms): 2,239 to 3,510 s each on 16 vCPUs (Intel Xeon).", "LAK ground state, with core levels and field gradients, in VASP, 2 runs (179 to 180 atoms): 821 to 962 s each on 16 vCPUs (AMD EPYC, Intel Xeon)."]}